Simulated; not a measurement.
{"formula": "MnFe6P4", "space_group": "P-6m2", "property": "plasma frequency and Fermi velocity", "method": {"name": "r²SCAN", "program": "The DFT code and BoltzTraP2 26.3.1", "known_error": "In our tests on 28 metals, its plasma frequencies missed the measured ones by 13% in the median and were mostly too high, most of all in the magnets Fe and FeSn, at 1.7 and 2.6 times the measured."}, "notes": ["BoltzTraP2 interpolated the bands from 360 irreducible k-points. The sums over the Fermi surface are at 300 K, without spin–orbit coupling. The plasma frequency is Drude's, unscreened. All electrons are taken to have one mean free path λ, which isn't calculated. Correlations that make electrons heavier are left out.", "These are the figures of the magnetic order that is given, and can change much with that order.", "The remaining notes are on the crystal's structure and ground state.", "r²SCAN puts the magnetic metals Cr, Fe and Co too low in energy beside many of their compounds, so one that has been made can seem unstable, most of all where that element is among its competing phases.", "r²SCAN can give a metal moments that are too large, or that the real one lacks, and can choose the wrong order."], "structure": {"cell": {"a": 6.811, "c": 3.134}, "sites": [["Mn", "1a", 0, 0, 0], ["Fe", "3j", 0.5363, 0.4637, 0], ["Fe", "3k", 0.1946, 0.8054, 0.5], ["P", "1c", "1/3", "2/3", 0], ["P", "3k", 0.8234, 0.1766, 0.5]], "relaxed_in": "r²SCAN", "starting_structure": "a calculated one from the Alexandria database"}, "values": {"plasma_frequency_eV": 3.11, "rms_fermi_velocity_1e5_m_per_s": 2.94, "resistivity_times_mean_free_path_1e-16_ohm_m2": 18.3, "lowest_plasma_frequency_eV": 2.67, "highest_plasma_frequency_eV": 3.84, "resistivity_times_mean_free_path_along_best_axis_1e-16_ohm_m2": 12.0, "resistivity_times_mean_free_path_along_worst_axis_1e-16_ohm_m2": 24.9, "spin_polarisation_of_current_percent": 51}, "ground_state": {"method": "r²SCAN", "program": "dft", "energy_above_hull_meV_per_atom": 58, "magnetic_order": "ferromagnetic"}, "notes_on_the_results": {"notes": ["The plasma frequency is 2.67 eV in the ab plane and 3.84 along c, with a root mean square of 3.11.", "The resistivity times λ is 24.9 × 10⁻¹⁶ Ω m² in the ab plane and 12.0 along c, with a harmonic mean of 18.3.", "The mean plasma frequency is 2.70 eV for the majority spin and 1.54 eV for the minority spin, which add in squares. In these sums the two spins have 0.22 and 0.27 states per eV and atom, with root-mean-square velocities of 3.81 and 1.96 × 10⁵ m/s. With one relaxation time, the current's spin polarisation is 51%, in favour of the majority spin."]}, "run_times": {"this_property": ["r²SCAN single point with band energies, 5 runs (11 atoms, 1,024 k-points, spin-polarised): from 22 s (bands at 64 k-points) to 50 s (bands at 320 k-points) on 16 vCPUs (AMD EPYC), summing to 3.0 min.", "BoltzTraP2, band interpolation and Boltzmann transport, 3 runs (11 atoms): from 8 s (13 bands, 64 irreducible k-points) to 11 s (12 bands, 360 irreducible k-points) on 4 vCPUs (AMD EPYC), summing to 28 s.", "Together these used 49 vCPU-minutes."]}}